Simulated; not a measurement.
{"formula": "BaSrMgBi2", "space_group": "Cmc2_1", "property": "dielectric response", "method": {"name": "r²SCAN perturbation theory for the field, and r²SCAN+rVV10 finite displacements for the vibrations, at 0 K", "program": "dft", "known_error": "In our tests against measurements, in r²SCAN, electronic permittivities of main-group and closed-shell compounds were typically 4% too high (65 crystals), and static ones under 20 were 4% off (85, mostly measured at room temperature)."}, "notes": ["In our tests on crystals that have gaps under 1.5 eV and no Pb or Bi, the electronic permittivity was up to 40% off.", "The indices and the reflectance, at normal incidence, hold well below the gap and above the vibrations, and the polarisability is by Clausius and Mossotti's relation. A single permittivity is a mean over directions, and the single index and the reflectance follow from the mean electronic permittivity. The principal indices are listed lowest first, and the birefringence is their spread.", "Tensors have x along a and y in the plane of a and b, and a Born tensor is that of the atom at its site's listed position, with a row for each direction of the field. An element's sites are numbered in the structure's order.", "The listed frequencies are harmonic, at Γ and transverse, with each degenerate set given once. Stability away from Γ wasn't calculated.", "The static permittivity is for a cell that keeps its shape, so it leaves out any part from a piezoelectric strain.", "The remaining notes are on the crystal's structure and ground state.", "The ground state's two gaps alone don't show whether spin–orbit coupling has inverted the bands.", "Without spin–orbit coupling, the gap in r²SCAN+rVV10 of a compound of Pb, Bi or Po can be far wider than the real one, as it is in PbTe and Bi₂Te₃.", "With spin–orbit coupling a gap in r²SCAN+rVV10 is usually too narrow, unless the bands are inverted, so it needn't be nearer the real one than the gap without."], "caution": "Some of these results are doubtful; see the notes after them.", "structure": {"cell": {"a": 4.951, "b": 18.918, "c": 7.881}, "sites": [["Ba", "4a", 0, 0.201, 0], ["Sr", "4a", 0, 0.0228, 0.3029], ["Mg", "4a", 0, 0.4067, 0.1404], ["Bi", "4a", 0, 0.1667, 0.5471], ["Bi", "4a", 0, 0.4382, 0.5183]], "relaxed_in": "r²SCAN+rVV10", "starting_structure": "a guess, made by putting other elements into another crystal's structure, and relaxing or resizing it with learned potentials"}, "values": {"static_permittivity": 17.0, "electronic_permittivity": 10.2, "ionic_permittivity": 6.76, "refractive_index": 3.2, "principal_refractive_indices": [3.18, 3.194, 3.226], "birefringence": 0.046, "reflectance_below_the_gap": 0.274, "electronic_polarisability_Å3_per_formula_unit": 33.3, "static_permittivity_tensor": [[16.0, 0, 0], [0, 17.3, 0], [0, 0, 17.7]], "electronic_permittivity_tensor": [[10.4, 0, 0], [0, 10.2, 0], [0, 0, 10.1]], "born_charges_e": [{"site": "Ba", "mean": 2.62, "tensor": [[2.43, 0, 0], [0, 3.33, 0.34], [0, 0.45, 2.12]]}, {"site": "Sr", "mean": 2.0, "tensor": [[2.34, 0, 0], [0, 1.53, 0.2], [0, 0.13, 2.11]]}, {"site": "Mg", "mean": 1.65, "tensor": [[1.94, 0, 0], [0, 1.43, 0.16], [0, -0.1, 1.57]]}, {"site": "Bi1", "mean": -3.13, "tensor": [[-3.29, 0, 0], [0, -3.3, 0.15], [0, 0.02, -2.78]]}, {"site": "Bi2", "mean": -3.14, "tensor": [[-3.41, 0, 0], [0, -2.99, -0.36], [0, -0.14, -3.02]]}], "infrared_active_frequencies_cm-1": [46, 47, 51, 57, 62, 68, 77, 77, 77, 82, 90, 93, 105, 112, 118, 120, 131, 154, 183, 221, 224, 229], "permittivity_that_each_adds": [0.38, 0.15, 0.29, 0.45, 0.12, 0.03, 0.38, 0.19, 0.14, 0.03, 0.23, 1.71, 0.32, 0.34, 0.05, 1.1, 0.05, 0.36, 0.01, 0.15, 0.04, 0.27], "other_optical_frequencies_cm-1": [51, 70, 84, 104, 230], "highest_polar_longitudinal_frequency_cm-1": 239}, "ground_state": {"method": "r²SCAN+rVV10", "program": "dft", "energy_above_hull_meV_per_atom": 0, "magnetic_order": "none"}, "notes_on_the_results": {"notes": ["The least direct gap is only 0.93 eV in r²SCAN+rVV10, whose gaps are usually too narrow, and spin–orbit coupling is left out, so the electronic permittivity and the figures that follow from it may be far off.", "Of the 6.76 that the ions add to the mean permittivity, 1.71 comes from the vibration at 93 cm⁻¹ (kinetic energy 63% Ba and 34% Bi) and 1.10 from that at 120 cm⁻¹ (69% Sr and 29% Bi). The lowest vibration that adds 0.1 or more is at 46 cm⁻¹ (69% Bi and 26% Ba), and adds 0.38. The polar vibrations' mean frequency, weighted by what each adds and taken over inverse squares, is 81 cm⁻¹.", "The lowest optical vibration's kinetic energy is 69% Bi and 26% Ba, and the highest one's 94% Mg.", "Spin–orbit coupling more than halves the gap in r²SCAN+rVV10, so these values, which leave it out, may be far off."]}, "run_times": {"this_property": ["r²SCAN+rVV10 finite-difference Γ-point phonons with their ground state (10 atoms, 60 k-points): 1.7 min on 16 vCPUs (AMD EPYC).", "r²SCAN DFPT permittivity and Born charges with their ground state (10 atoms, 60 k-points, 360-point k-mesh for the density and further k-points of its own for the field's response): 2.8 min on 16 vCPUs (AMD EPYC).", "Together these used 73 vCPU-minutes."]}}